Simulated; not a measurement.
{"formula": "NaTa3O8", "space_group": "Ibam", "property": "effective masses", "method": {"name": "r²SCAN without spin–orbit coupling or phonons, as the bare bands' conductivity masses, averaged over each edge's carriers at 300 K", "program": "The DFT code and BoltzTraP2 26.3.1", "known_error": "In our tests against HSE06 with spin–orbit coupling, r²SCAN's mean masses were 8% off for the electrons of 12 semiconductors and 13% off for the holes of nine, which were mostly too light."}, "notes": ["A carrier's mass is the harmonic mean over directions.", "The distance to the next band is the least at one k-point, among the states within 0.1 eV of the edge.", "Coordinates of k are in the reciprocal axes of the conventional cell.", "The remaining notes are on the crystal's structure and ground state.", "A real form can lie above another if it is made at high pressure or temperature. DFT can also misrank two forms, as r²SCAN puts rutile above anatase, and hcp Co above bcc.", "In a wide-gap oxide of Ti, V, Nb, Ta, Mo or W, the gap in r²SCAN is typically 0 to 15% below the measured edge of absorption, by our tests."], "caution": "The crystal's structure or ground state is in some doubt; see the notes after the results.", "values": {"electron_mass_mₑ": 1.2, "electron_masses_by_direction_mₑ": {"along a": 0.59, "along c": 1.8, "along b": 2.9}, "electron_density_of_states_mass_mₑ": 1.4, "effective_density_of_conduction_states_at_300_K_per_cm3": 4.2e+19, "conduction_bottom_at": "zone-boundary point k = (0, 1, 0)", "distance_to_the_next_conduction_band_eV": 0.85, "hole_mass_mₑ": 1.4, "hole_masses_by_direction_mₑ": {"along c": 0.53, "along b": 5.6, "along a": 5.8}, "hole_density_of_states_mass_mₑ": 2.5, "effective_density_of_valence_states_at_300_K_per_cm3": 1e+20, "valence_top_at": "Γ", "distance_to_the_next_valence_band_eV": 0.18}, "structure": {"cell": {"a": 7.244, "b": 10.411, "c": 7.024}, "sites": [["Na", "4a", 0, 0, 0.25], ["Ta", "4b", 0.5, 0, 0.25], ["Ta", "8j", 0.2395, 0.2628, 0], ["O", "8j", 0.0112, 0.8272, 0], ["O", "8j", 0.115, 0.4298, 0], ["O", "16k", 0.1947, 0.358, 0.2968]], "relaxed_in": "r²SCAN", "starting_structure": "a measured one from the Crystallography Open Database"}, "ground_state": {"method": "r²SCAN", "program": "dft", "energy_above_hull_meV_per_atom": 8, "magnetic_order": "none"}, "notes_on_the_results": {"notes": ["The remaining notes are on the crystal's structure and ground state.", "The crystal lies 8 meV per atom above another structure of this formula, one built by analogy with a form of LiTa₃O₈, in space group C2/c."]}, "run_times": {"this_property": ["r²SCAN single point with band energies, 5 runs (24 atoms, 48 k-points): from 8 s (bands at 40 k-points) to 23 s (bands at 320 k-points) on 16 vCPUs (AMD EPYC), summing to 90 s.", "r²SCAN single point with band energies (24 atoms, 48 k-points, bands at 23 k-points): 24 s on 4 vCPUs (AMD EPYC).", "BoltzTraP2, band interpolation and Boltzmann transport (24 atoms, 6 bands, 493 irreducible k-points): 25 s on 4 vCPUs (Intel Xeon).", "Together these used 27 vCPU-minutes."]}}